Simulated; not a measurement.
{"material": "amorphous Ge₄₉In₂₀Se₃₁", "nominal_atomic_percent": {"Ge": 49.0, "In": 20.0, "Se": 31.0}, "how_its_cells_were_made": "A learned potential (a NEP) cooled 6 melts of about 100 atoms (starting temperature 1200 K) at 0.7 K/ps, under 0.3 GPa, and another, PET-MAD, annealed them. VASP, in r²SCAN+rVV10 without spin, then relaxed each glass's atoms and volume at 0 K. The melts were cooled under a load, which was chosen to bring six trial glasses near their measured densities. So fast a quench leaves more disorder than a real glass has, and the composition may really crystallise or unmix.", "cell": "Number 4 of 6. One cell's values scatter about the glass's.", "atoms_in_the_cell": {"Ge": 49, "In": 20, "Se": 31}, "structure": {"method": "A learned potential's quench, last relaxed in r²SCAN+rVV10 by our DFT code.", "cubic_cell_side_angstrom": 13.641, "positions_angstrom": {"Ge": [[3.19, 9.85, 7.31], [3.91, 9.48, 4.84], [6.86, 7.41, 1.52], [7.39, 8.36, 7.94], [3.59, 10.21, 2.42], [5.7, 6.38, 11.28], [3.31, 5.38, 5.79], [10.06, 3.64, 4.53], [9.3, 4.87, 13.4], [8.48, 1.25, 0.3], [0.21, 8.57, 5.37], [7.26, 9.64, 11.61], [8.63, 11.56, 10.96], [2.19, 6.82, 2.46], [4.38, 4.36, 0.72], [7.13, 6.42, 6.4], [11.86, 12.54, 8.65], [5.5, 9.98, 8.15], [6.39, 7.28, 4.05], [9.44, 9.71, 7.34], [2.25, 7.81, 8.37], [13.6, 7.55, 3.12], [4.03, 6.44, 9.47], [5.11, 5.44, 7.47], [3.14, 8.32, 0.71], [7.3, 13.2, 9.72], [7.03, 9.61, 0.47], [11.62, 6.09, 2.62], [0.13, 4.58, 7.83], [5.31, 13.57, 6.2], [9.87, 3.13, 1.56], [10.36, 10.72, 9.41], [11.31, 8.89, 5.74], [8.7, 11.85, 6.39], [11.05, 1.38, 5.13], [1.19, 6.48, 6.53], [7.67, 7.6, 10.34], [9.17, 4.91, 6.74], [9.31, 12.58, 13.17], [3.9, 7.1, 4.18], [8.81, 10.98, 1.34], [2.1, 4.52, 1.68], [5.11, 10.22, 10.6], [6.65, 12.09, 7.65], [4.98, 6.7, 0.09], [2.14, 11.88, 8.58], [0.39, 1.24, 8.42], [5.6, 3.14, 8.37], [10.29, 13.63, 7.08]], "In": [[3.4, 12.36, 13.42], [0.61, 7.65, 12.8], [3.54, 0.8, 9.67], [7.44, 4.37, 11.55], [6.27, 1.19, 1.79], [2.97, 9.94, 12.13], [12.52, 13.25, 2.04], [10.17, 6.81, 10.13], [0.4, 8.69, 10.05], [10.79, 9.49, 2.09], [2.66, 4.33, 10.32], [3.87, 3.1, 4.45], [4.27, 2.7, 12.2], [0.09, 3.14, 2.93], [12.67, 3.45, 11.84], [12.27, 13.58, 11.04], [0.5, 11.52, 4.86], [9.14, 1.42, 9.03], [8.48, 11.88, 3.79], [3.04, 0.45, 3.55]], "Se": [[5.27, 12.64, 11.1], [10.08, 7.6, 3.96], [13.28, 9.17, 1.3], [11.49, 9.03, 10.76], [2.94, 13.24, 6.13], [11.28, 5.69, 12.3], [10.45, 1.87, 11.31], [6.02, 2.26, 6.09], [5.73, 13.09, 3.85], [2.15, 3.02, 7.89], [1.16, 5.0, 13.16], [6.37, 9.62, 4.72], [10.96, 6.28, 7.68], [6.88, 1.85, 12.04], [13.55, 11.17, 7.65], [3.73, 1.11, 0.69], [12.3, 4.71, 4.57], [9.01, 7.14, 0.52], [13.51, 1.13, 4.69], [12.17, 2.83, 7.95], [8.07, 3.85, 8.84], [11.43, 10.95, 4.34], [5.86, 3.76, 2.61], [1.0, 11.16, 10.87], [11.68, 12.17, 13.11], [5.48, 11.3, 1.3], [1.9, 12.0, 2.21], [9.92, 0.42, 3.18], [0.13, 5.32, 10.11], [12.16, 2.45, 0.84], [0.74, 1.51, 11.1]]}}, "density": {"method": "The volume that VASP's r²SCAN+rVV10 gave after the learned potential's quench.", "known_error": "It was about 4% under the measured density in 32 chalcogenide glasses and films.", "g_per_cm3": 5.43}, "thermal_conductivity": {"method": "Calculated by the harmonic theory of Allen and Feldman, in r²SCAN+rVV10 without spin, by our plane-wave PAW DFT code. That relaxed the cell's atoms again at its volume, to 0.003 eV/Å, and found its force constants by perturbation theory, at 300 eV and Γ. They were interpolated to 4×4×4 wavevectors. The long-ranged forces of the Born charges are left out in this cell, where the filled and empty levels at that k-point, which may be a defect's, lie within 0.5 eV, and the levels there are smeared by 0.05 eV. A mode's diffusivity sums its couplings to the others by the heat flux, and we gave that sum's delta function a Gaussian's standard deviation of 0.43 meV, which is four spacings of the lower half of the modes. The modes have Bose–Einstein statistics, and the structure is frozen at every temperature. Anharmonicity, the long free paths of sound waves, any electrons' heat and a film's interfaces are left out.", "known_error": "It usually reads low, and it failed its check on changes. For about 35 chalcogenide glasses and films at room temperature, it gave a median of about 0.75 of the measured value, and 0.6 to 1.15 for eight in ten. Most bulk selenides read about 0.7, as did Ge₂Sb₂Te₅, the best-measured film, while one laboratory's films and two Te-rich glasses mostly read high. It followed the changes among bulk Ge–Ga–Se glasses, but among like tellurides it did worse than assuming none. Other temperatures are unchecked, and many such glasses soften or crystallise below 600 K.", "at_300_k_w_per_m_k": 0.243, "along_x_y_and_z_at_300_k_w_per_m_k": [0.222, 0.233, 0.274], "by_temperature_w_per_m_k": {"100 K": 0.209, "150 K": 0.228, "200 K": 0.236, "250 K": 0.241, "300 K": 0.243, "400 K": 0.245, "500 K": 0.246, "600 K": 0.247}}, "run_times": ["r²SCAN+rVV10 relaxation, perturbation theory and Allen–Feldman sums in our DFT code (100 atoms): 967 s on 16 vCPUs (AMD EPYC)."]}